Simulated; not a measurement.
{"formula": "Li2Mn3F8", "space_group": "P-1", "property": "magnetic ground state among collinear orders", "method": {"name": "r²SCAN+U (U = 1.7 eV on Mn)", "program": "dft", "known_error": "On oxides and halides with a U in our tests, it told rightly whether a magnet has a net moment or is an antiferromagnet in 158 of 184, missed measured ordered moments by 0.3 μB on average, and gave an order to 10 of 11 that really have none. Its competing phases and elements may have used any of our builds. Put on one zero, their energies agreed within 0.13 meV per atom in nine of ten, but about one magnetic run in fifty ended in another state."}, "notes": ["The moments are spins alone, and a site's is that within a sphere whose radius is about 0.4 of its atom's shortest bond.", "A label such as Mn1 counts that element's sites, in the structure's order.", "In our tests on five chlorides and bromides, the gap in r²SCAN with a U was up to 1.5 eV too narrow. We have tested no fluoride, whose gap may be several eV too narrow."], "caution": "Some of these results are doubtful; see the notes after them.", "values": {"magnetic_order": "ferrimagnetic", "kind_of_order_is_decided_in_this_method": true, "net_moment_μB_per_formula_unit": 5.0, "magnetisation_T": 0.38, "site_moments_μB": {"Mn1": -4.22, "Mn2": 4.19, "F2": 0.05}, "list_of_orders": [{"order": "the ground state's order (spins opposed in none of the Mn2–Mn2 pairs at 3.26 Å, none at 3.33 Å, all of the Mn1–Mn2 pairs at 3.67 Å, all at 3.78 Å and all at 3.87 Å)", "energy_meV_per_magnetic_atom": -13.8}, {"order": "spins opposed in none of the Mn2–Mn2 pairs at 3.26 Å, all at 3.33 Å, all of the Mn1–Mn2 pairs at 3.67 Å, all at 3.78 Å and all at 3.87 Å", "energy_meV_per_magnetic_atom": -10.5}, {"order": "spins opposed in all of the Mn2–Mn2 pairs at 3.26 Å, all at 3.33 Å, all of the Mn1–Mn2 pairs at 3.67 Å, none at 3.78 Å and all at 3.87 Å", "energy_meV_per_magnetic_atom": -10.3}, {"order": "parallel spins", "energy_meV_per_magnetic_atom": 0}]}, "structure": {"cell": {"a": 5.308, "b": 5.841, "c": 5.927, "alpha": 72.05, "beta": 89.86, "gamma": 61.77}, "sites": [["Li", "2i", 0.4618, 0.0856, 0.2576], ["Mn", "1a", 0, 0, 0], ["Mn", "2i", 0.2291, 0.532, 0.6534], ["F", "2i", 0.2208, 0.2309, 0.9532], ["F", "2i", 0.2242, 0.257, 0.4661], ["F", "2i", 0.2901, 0.7678, 0.8164], ["F", "2i", 0.3135, 0.7516, 0.3236]], "relaxed_in": "r²SCAN+U (U = 1.7 eV on Mn)", "starting_structure": "a calculated one from the Materials Project"}, "ground_state": {"method": "r²SCAN+U", "program": "dft", "energy_above_hull_meV_per_atom": 22}, "notes_on_the_results": {"notes": ["By their coarse meshes of k-points, the list's energies can be several meV off.", "Learned potentials relaxed some other structures of this formula and put them higher, and DFT didn't calculate them, so one may still be lower.", "Spins are parallel out to 3.33 Å, and opposed in all of the Mn1–Mn2 pairs at 3.67 Å and in all at 3.78 Å.", "This is the lowest state found from 17 collinear starts. The list's distances and energies, per Mn, are from rougher runs with fewer k-points, on the structure relaxed from parallel spins. With the full k-points, and relaxed only where that promised a gain, this state lies 13.8 meV per Mn below parallel spins. Relaxing this order promised next to no gain, so its structure is the one to which the parallel start relaxed. The list leaves out further states, from −9.3 up."]}}